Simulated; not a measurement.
{"title": "Electromigration: the electrons' wind on Al as it jumps into a vacancy of Al3Hf", "method": "Plane-wave PAW DFT, at 570 eV with a Fermi–Dirac smearing of 0.1 eV and no spin–orbit coupling, in a cell of 128 sites at the cold lattice. r²SCAN relaxed this named jump's ends, from shaken starts, and its path, by a nudged elastic band of five images that also tried three routes to the side, and searched its start and top for lower electronic states. Other routes through the crystal weren't searched here. On a spline through that band, and with no further relaxation, 11 images (half of them by symmetry) gave self-consistent Hamiltonians on 4×4×4 k-points, which the program projected on s, p and d orbitals on 2×2×2. The highest energy is that of a parabola through the top three. The wind is from our own script, and not from that program. It sets each Hamiltonian into the infinite crystal, solves for the scattered waves at the Fermi level (broadened by 0.06 eV) to all orders, fills them as a current would with one relaxation time for all, and sums their work on the atom and its yielding neighbours. Between images it interpolates the Hamiltonians by a cubic, and takes more points of that wherever the force peaks. PBEsol, RPBE and LAK take the same path, scaled to each one's own volume of the crystal, and start from the same spin state. This is a jump in the bulk, whereas atoms in a thin line mostly move along its boundaries and faces. LAK's energies aren't given.", "our tests": "From cells of 64 sites to ones of 108 or 125, r²SCAN's K changed by 1 to 11% for the own atoms of Al, Cu and Mo, by 9 µΩ·cm (over half of a value near zero) for Rh's, and by 40% for Ni in NiAl. From about 100 sites to twice as many, it changed by 7% for that jump and by 4% for one of Al in CuAl2. Twice as many images changed it by 2% or less for Mn in Cu and Nb in Al3Nb, by 3 and 12 µΩ·cm (17% and nearly all, of values near zero) for Ir in IrAl and Rh in RhSi, and by 6 to 48% for Co in Cu, Rh, Ir, W and Co2Si, whose electronic state seems to switch on the way. A band of 11 images changed it by at most 5% in five crooked jumps, and twice the broadening raised Mo's by 11%. On unrelaxed jumps in PBEsol, a rough second route through the program's own linear response gave the force at the top within about 15% in Cu and Al and 35% in Mo. The single relaxation time is untested, and matters most where electrons and holes nearly cancel.", "lab check": "This method missed its lab check. Against 14 firmly measured effective charges times resistivities, nearly all in noble or simple metals, the main method had the wrong sign in 1 (sodium, whose cold cell distorted), and erred by a factor of 1.7 on average, with a wrong sign counted as tenfold. Against 14 less certain ones it had the wrong sign in 4, and the factor was 3.3. In transition metals its sign was wrong in 3 of 4. Most measurements include the direct force, and laboratories differ severalfold. We found none for Ru, Mo, Rh, Ir, W or a compound.", "host": {"formula": "Al3Hf", "structure": "D022", "space group": "I4/mmm (139)", "a, b and c in r²SCAN, Å": [3.923, 3.923, 8.852]}, "jump": {"sites": "from the Al site 4d to another", "length, Å": 2.77, "in units of a, b and c": [-0.5, -0.5, 0.0], "its path, in r²SCAN": "With its copies this jump leads only within layers."}, "result": {"about": "K is the current's work over the whole jump, divided by the jump's length, the charge e and the current density. It's negative where the atom is pushed along the electrons' flow, towards the anode, and K over the metal's resistivity is the wind's part of this jump's effective charge Z*. The field's direct force isn't in it. An element's measured Z* combines all the jumps that carry it through the crystal, and a solute's also has the flow of vacancies around it.", "the wind's coefficient K, in µΩ·cm, for a current along the jump": {"r²SCAN": -78, "PBEsol": -75, "RPBE": -87, "LAK": -93}, "K with the Fermi level 0.05 eV lower and higher, in r²SCAN": [-73, -82], "direction": "As calculated, with the current along the jump, the wind pushes it along the electrons' flow in each method, and their range is 22% of their mean. K's real sign may be the opposite, since this method often had the wrong sign against the few, uncertain measurements in transition metals. This record's doubts may reach the sign too.", "the size of its mean force at 10 MA/cm², in r²SCAN, eV/µm": 0.078, "the highest energy over the start, with no current, eV": {"r²SCAN": 0.79, "PBEsol": 0.66, "RPBE": 0.64}, "rates": {"about": "The common logarithm of (kT/h) exp(−E/kT), per second, for this jump once the vacancy is there, with the highest energy as E. The prefactor is assumed, so it may be a power of ten or two off. In our tests, larger cells changed such barriers by up to 7%, or by up to about 2.5 powers of ten at 105 °C.", "105 °C": {"r²SCAN": 2.4, "PBEsol": 4.1, "RPBE": 4.4}, "400 °C": {"r²SCAN": 7.2, "PBEsol": 8.2, "RPBE": 8.4}}}, "along the path, in r²SCAN": {"the atom's progress along the jump at each image, Å": [-0.04, 0.18, 0.45, 0.76, 1.07, 1.39, 1.7, 2.02, 2.33, 2.59, 2.81], "energy at each image, eV": [0.0, 0.09, 0.3, 0.55, 0.73, 0.78, 0.73, 0.55, 0.3, 0.09, 0.0], "K in each stretch between images, µΩ·cm": [-36, -15, -23, -97, -185, -185, -97, -23, -15, -36], "its nearest atoms in r²SCAN, Å": {"at the start": ["1 Al at 2.74", "2 Al at 2.77", "2 Al at 2.90", "2 Al at 2.94", "1 Hf at 2.94", "3 Hf at 2.95"], "at the top": ["2 Hf at 2.71", "2 Al at 2.73", "4 Al at 3.02"]}, "the whole defect's resistivity, µΩ·cm per at.%": {"by our script, with Ziman's formula, along the jump": {"at the start": 27.1, "at the middle image": 29.5}, "at the start, as a mean over directions": {"by that formula": 29.1, "by the program's own solver, in r²SCAN": 19.1}}}, "doubts": ["Some of these results are doubtful; see the notes after them."], "series": ["The electrons' wind on the host atoms in conductors for wiring"], "structures, in r²SCAN": {"crystal": {"primitive vectors, Å": [[0.0, -3.923, 0.0], [-3.923, 0.0, 0.0], [1.9615, -1.9615, -4.4261]], "atoms, Å": ["Hf 0 0 0", "Al -1.9615 -1.9615 0", "Al 0 -1.9615 -2.213", "Al -1.9615 -3.923 -2.213"], "supercell, in primitive vectors": [[-3, -1, 2], [-1, -3, -2], [3, -3, -2]]}, "the jump's two sites, Å": [[-0.0, -1.9615, -2.213], [-1.9615, -3.923, -2.213]], "the atom and its nearest at the start, from its first site": ["Al 0.026 0.025 0.001", "Al 1.966 1.966 0", "Al 1.959 -1.96 0.008", "Al -1.961 1.96 -0.008", "Al -1.961 0.012 2.117", "Al 0.012 -1.962 -2.118", "Al 1.96 0.002 2.217", "Al 0.002 1.96 -2.217", "Hf 0.003 1.97 2.212", "Hf 1.97 0.003 -2.212", "Hf -0.012 -1.96 2.178", "Hf -1.961 -0.012 -2.177", "Al 3.924 0.003 0.004", "Al 0.003 3.925 -0.004", "Al 0.025 -3.948 0", "Al -3.948 0.025 0", "Al -0.003 -0.005 4.409", "Al -0.005 -0.003 -4.409"], "the atom and its nearest at the top, from its first site": ["Al -0.981 -0.981 0", "Hf -1.991 0.029 -2.306", "Hf 0.029 -1.991 2.306", "Al -0.018 -1.945 -2.36", "Al -1.944 -0.017 2.361", "Al -3.852 -0.041 -0.015", "Al 1.89 -1.921 0.015", "Al -0.039 -3.853 0.014", "Al -1.922 1.891 -0.014", "Al -0.006 1.955 -2.17", "Al -3.917 -1.956 -2.171", "Al -1.956 -3.917 2.17", "Al 1.955 -0.006 2.171", "Hf -3.909 -1.958 2.209", "Hf 1.947 -0.004 -2.209", "Hf -1.958 -3.909 -2.209", "Hf -0.003 1.948 2.209", "Al -3.913 -3.914 0", "Al 1.952 1.952 0"]}, "notes_on_the_results": {"doubts": ["Our script's resistivity of the defect at rest is 52% above that of the program's own solver, so its models or its single relaxation time may not suit this case."]}, "run_times": ["r²SCAN relaxation of the perfect crystal (4 atoms): 13 s on 8 vCPUs (AMD EPYC).", "r²SCAN relaxations and nudged elastic band in the DFT code (127 atoms): 6,032 s on 16 vCPUs (Intel Xeon).", "r²SCAN single points along a jump, with their models in local orbitals, in the DFT code (127 atoms): 2,312 s on 32 vCPUs (Intel Xeon).", "PBEsol stresses of the perfect crystal, for its volume, in the DFT code (4 atoms): 16 s on 8 vCPUs (AMD EPYC).", "PBEsol single points along a jump, with their models in local orbitals, in the DFT code (127 atoms): 4,371 s on 32 vCPUs (Intel Xeon).", "RPBE stresses of the perfect crystal, for its volume, in the DFT code (4 atoms): 17 s on 8 vCPUs (AMD EPYC).", "RPBE single points along a jump, with their models in local orbitals, in the DFT code (127 atoms): 2,529 s on 32 vCPUs (Intel Xeon).", "LAK stresses of the perfect crystal, for its volume, in the DFT code (4 atoms): 22 s on 8 vCPUs (AMD EPYC).", "LAK single points along a jump, with their models in local orbitals, in the DFT code (127 atoms): 4,237 s on 32 vCPUs (AMD EPYC 9755).", "r²SCAN residual resistivity in the DFT code (127 atoms): 327 s on 16 vCPUs (AMD EPYC)."]}